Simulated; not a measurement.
{"formula": "MnMoO4", "space_group": "P2/c", "property": "the electronic and static permittivities, Born charges and optical vibrations at Γ", "method": {"name": "the dielectric response, starting from the crystal as relaxed in HSEsol", "program": "our DFT code", "run_in": "HSEsol", "as_run": ["Our DFT code calculated the response to a field and the vibrations at Γ by perturbation theory in HSEsol, for the relaxed crystal, in its magnetic order. The force constants come from a coarser k-mesh than usual, on which soft polar vibrations come out too soft."], "by_quantity": ["birefringence: HSEsol, of the electrons alone, at long wavelengths; in size", "refractive index: HSEsol, of the electrons alone, at long wavelengths"], "in_general": "Perturbation theory gives the electronic permittivity and, except in most magnets, the Born charges. Where it can't take the ground state's functional, another stands in. Harmonic vibrations give the ions' part. Against measurements, r²SCAN's electronic permittivity was typically 5% off (HSE06's 2%), at worst 31% high or 66% low, and the top frequency 3%. Across 120 crystals, r²SCAN's static permittivity was typically 4% off below 20, and 21% above. Our DFT code gives the electrons' response and force constants. A repeat uses VASP. Our own scripts take slopes where runs give only forces or Berry phases, impose symmetry and sum rules, find the modes, and apply Gonze and Lee's formulas.", "caveats": ["This is the dense wolframite form. The usual form is in C2/m, and is calculated apart."]}, "caution": "Some of these results are doubtful; see the notes after them.", "values": {"electronic_permittivity": 5.59, "static_permittivity": 16.8, "refractive_index": 2.365, "birefringence": 0.231, "lowest_optical_vibration_at_Γ_in_cm⁻¹": 102, "highest_vibration_at_Γ_without_the_longitudinal_shift_in_cm⁻¹": 882, "highest_vibration_at_Γ_with_the_longitudinal_shift_in_cm⁻¹": 915}, "structure": {"cell": {"a": 4.758, "b": 5.71, "c": 4.896, "beta": 90.63}, "sites": [["Mn", "2e", 0, 0.1885, 0.25], ["Mo", "2f", 0.5, 0.686, 0.25], ["O", "4g", 0.2487, 0.1253, 0.6023], ["O", "4g", 0.288, 0.3974, 0.0543]], "relaxed_in": "HSEsol", "starting_structure": "a calculated one from the Materials Project"}, "notes_on_the_results": {"notes": ["Our DFT code calculated the response to a field and the vibrations at Γ by perturbation theory in HSEsol, for the relaxed crystal, in its magnetic order. The force constants come from a coarser k-mesh than usual, on which soft polar vibrations come out too soft.", "Electronic permittivity ε∞, with the ions held: 4.98 along b, and from 5.73 to 6.07 in the plane of a and c, with a mean of 5.59. Well below the gap and above the vibrations, the mean gives a refractive index of 2.365, and the birefringence is 0.231.", "Born charges in e, as means over directions: Mn +2.79 (principal values +2.46, +2.58 and +3.33), Mo +6.23 (principal values +5.45, +5.65 and +7.58), O1 −2.13 (principal values −4.12, −1.34 and −0.94), O2 −2.38 (principal values −4.01, −2.16 and −0.97).", "Static permittivity, with the ions free and the cell held: 12.7 along b, and from 17.0 to 20.7 in the plane of a and c, with a mean of 16.8. Of the 11.2 that the ions add to the mean, 1.99 comes from the vibration at 279 cm⁻¹ (kinetic energy 83% O and 11% Mn), 1.70 from that at 206 cm⁻¹ (59% Mn and 36% O) and 1.62 from that at 143 cm⁻¹ (58% O and 36% Mn). The polar vibrations' mean frequency, weighted by what each adds and taken over inverse squares, is 231 cm⁻¹.", "Optical vibrations at Γ, without the longitudinal shift, run from 102 to 882 cm⁻¹, and number 33. The lowest one's kinetic energy is 65% Mo, 21% Mn and 14% O, and the highest one's 92% O. With the field that a long polar wave brings, the highest frequency in any direction is 915 cm⁻¹, and that vibration's kinetic energy is 79% O and 21% Mo."]}, "run_times": {"this_calculation": ["Our DFT code, HSEsol DFPT Γ-point phonons with their ground state (24 atoms, 18 k-points, spin-polarised): 34 min on 32 vCPUs (AMD EPYC).", "Our DFT code, HSEsol single point (24 atoms, 18 k-points, spin-polarised): 84 s on 16 vCPUs (AMD EPYC).", "Our DFT code, HSEsol DFPT permittivity and Born charges with their ground state, 2 runs (24 atoms, spin-polarised): 18 min (18 k-points) and 59 min (72 k-points) on 32 vCPUs (AMD EPYC).", "Together these used 59 vCPU-hours."]}}